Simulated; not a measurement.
{"formula": "Y6Pd5Sn", "space_group": "Cmmm", "property": "plasma frequency and Fermi velocity", "method": {"name": "r²SCAN", "program": "The DFT code and BoltzTraP2 26.3.1", "known_error": "In our tests on 28 metals, its plasma frequencies missed the measured ones by 13% in the median and were mostly too high, most of all in the magnets Fe and FeSn, at 1.7 and 2.6 times the measured."}, "notes": ["BoltzTraP2 interpolated the bands from 2290 irreducible k-points. The sums over the Fermi surface are at 300 K, without spin–orbit coupling. The plasma frequency is Drude's, unscreened. All electrons are taken to have one mean free path λ, which isn't calculated. Correlations that make electrons heavier are left out."], "values": {"plasma_frequency_eV": 3.7, "rms_fermi_velocity_1e5_m_per_s": 4.32, "resistivity_times_mean_free_path_1e-16_ohm_m2": 16.9, "lowest_plasma_frequency_eV": 3.58, "highest_plasma_frequency_eV": 3.91, "resistivity_times_mean_free_path_along_best_axis_1e-16_ohm_m2": 15.8, "resistivity_times_mean_free_path_along_worst_axis_1e-16_ohm_m2": 17.6}, "structure": {"cell": {"a": 5.01, "b": 15.046, "c": 7.11}, "sites": [["Y", "4k", 0, 0, 0.2358], ["Y", "8n", 0, 0.3282, 0.2459], ["Pd", "2b", 0.5, 0, 0], ["Pd", "4i", 0, 0.1659, 0], ["Pd", "4j", 0, 0.1574, 0.5], ["Sn", "2c", 0.5, 0, 0.5]], "relaxed_in": "r²SCAN", "starting_structure": "a calculated one from the Alexandria database"}, "ground_state": {"method": "r²SCAN", "program": "dft", "energy_above_hull_meV_per_atom": 73, "magnetic_order": "none"}, "notes_on_the_results": {"notes": ["The plasma frequency is 3.91 eV along c, 3.60 along b and 3.58 along a, with a root mean square of 3.70. On their own k-mesh, these sums have 0.63 states per eV and atom at the Fermi level.", "The resistivity times λ is 15.8 × 10⁻¹⁶ Ω m² along c, 17.4 along a and 17.6 along b, with a harmonic mean of 16.9."]}, "run_times": {"this_property": ["r²SCAN single point with band energies, 11 runs (12 atoms, 162 k-points): from 18 s (bands at 60 k-points) to 55 s (bands at 320 k-points) on 16 vCPUs, summing to 6.1 min.", "BoltzTraP2, band interpolation and Boltzmann transport, 5 runs (12 atoms): from 3 s (6 bands, 60 irreducible k-points) to 34 s (7 bands, 2,290 irreducible k-points) on 4 vCPUs (AMD EPYC), summing to 53 s.", "Together these used 1.7 vCPU-hours."]}}